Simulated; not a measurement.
{"step": "MoNI3* → MoI3* + N*", "face": "β-Mo₂N(001)", "about": "Part of a network of reactions for the thermal atomic layer deposition of Mo2N on itself. The slab was cut from the crystal at rev-vdW-DF2's lattice (a = 4.244, c = 7.987 Å), and is 10.3 Å thick, with its lowest 67% of atoms held and Mo and N outermost. In rev-vdW-DF2 it had the lowest surface energy of 12 endings with the film's own formula, of 8 low-index faces that aren't polar, each in its smallest cell. In rev-vdW-DF2's tests of this slab with Cl, CO and an adatom, a finer k-mesh than the energies' moved an energy of adsorption by up to 0.03 eV (1.3%), a wider cell (where the site was the same) by 0.01 eV (0.4%), and more held layers by 0.01 eV (0.6%), where the percentages are of those energies' mean size. In rev-vdW-DF2 3.5% of the bulk crystal's phonon modes are imaginary, down to 125i cm⁻¹, so it may distort, though this slab didn't. By that functional's static energies this ending would take up more N wherever the film is stable, so a lone fragment here binds to a face that would probably be partly covered. Vibrations are taken on a rigid slab, so by the reduced mass the stretch of a bond to one of its N, other than H's, can be a quarter or more too low. The film is taken to be this form of the crystal, though it may grow in another, or be amorphous.", "method": "Plane-wave PAW DFT in our DFT code. rev-vdW-DF2 made the structures and vibrations, from starts that learned potentials proposed, and r²SCAN+rVV10, optB88-vdW and RPBE are single points on those structures. optB88-vdW is close kin to rev-vdW-DF2, so their agreement shows little, and RPBE has no dispersion, so it binds large fragments too weakly. A star marks what is adsorbed. Each fragment is alone in its cell on a clean face, where a film that grows is crowded and rough. Energies are electronic, with no zero-point energy unless they say so. The slab is Mo72N36, with its lowest 72 atoms held, in a cell of 1.08 nm² by 27.5 Å, with a dipole correction. Its k-mesh is 2×2 shifted for structures and 3×3 shifted for energies, which are extrapolated from a Gaussian smearing of 0.2 eV. Each energy had a search for lower electronic states. rev-vdW-DF2's also tested for a magnet, and the other methods have spin only where it found one. Wavenumbers are with the slab held still, so by the reduced mass the stretch of a bond to one of its atoms is too low, by up to about half where that atom is much the lighter. Reactants and products are each at their lowest found, and apart, from runs that aren't among those timed here. Atoms count as bonded within 1.22 times the sum of their covalent radii plus 0.1 Å, and hollows of different stacking aren't told apart.", "search": "The learned potential PET-MAD began 18 scans and 40 guesses with the bonds half made, and refined the lowest, which it also tried at 24 other places. Another learned potential climbed from 32 copies of the lowest tops. A second search began from a low pose of MoNI3* that DFT had relaxed, and DFT also tried pulling that apart. DFT tried 3 of the lowest paths, and a lower one may exist. Moves between sites and conformers are taken to be faster than the step. One calculator jumped between all these structures, which is the likely cause of any warning on its trajectory's energy.", "known_errors": ["Against 15 barriers of small molecules on Ru, Rh, Ir and NiAl, derived from measurements (three are those of functionals that match molecular beams, one of them RPBE), the mean absolute error was 0.41 eV (46% of the mean size) in rev-vdW-DF2, 0.50 (55%) in r²SCAN+rVV10, 0.35 (39%) in optB88-vdW and 0.16 (18%) in RPBE. On average rev-vdW-DF2 put the 7 from the gas 0.56 eV (77%) too low, the 5 splittings on the surface 0.29 eV (31%) too low and the 3 recombinations 0.28 eV (22%) too high. In rev-vdW-DF2, 29 differences between them of over 0.2 eV (0.87 on average) were 58% off, and 86% had the right sign. So rev-vdW-DF2 missed our pass mark (0.2 eV and 25%, with differences under 50% off and 85% right in sign). RPBE met it. Trends between faces are barely tested. No measured case had a halogen, a precursor or a large ligand, or was on Mo or a silicide.", "In all 26 whole reactions that were checked against tabulated enthalpies (of metal halides, carbonyls and RuO₄), all four methods put the way from the gaseous precursor to the film too far uphill, by a mean 1.6 to 1.9 eV a molecule (47% to 57% of the mean size). Their spread doesn't show this error, and how it's shared among the steps is unknown.", "A random 162 steps were searched again on PET-MAD alone, about three times as hard and from another seed. In rev-vdW-DF2 its top was over 0.1 eV lower (about 14% of a typical barrier) in 24, and that much higher in 11. Only 10 of the lower ones were converged saddles that lead to the products, and those were at most 0.5 eV lower.", "As a test of the program alone, VASP made r²SCAN+rVV10 single points on the same structures for 1099 steps of smaller fragments without spin. Its barriers differed from our DFT code's by a mean 0.004 eV (0.6% of their mean size), and by at most 0.03."], "outcome": "On the lowest proposed path DFT couldn't converge this step's saddle, so the barrier is only an estimate, which may be too high or too low. The top is no stationary point: DFT relaxed it with its reacting coordinates held where PET-MAD's path was highest, and with springs on any other bond within the adsorbate that was about to part. ", "reaction_energy_eV": {"rev-vdW-DF2": 0.56, "r²SCAN+rVV10": 0.62, "optB88-vdW": 0.58, "RPBE": 0.56, "range": "0.06 eV, 10% of their mean size (0.06 eV without RPBE)", "signs": "agree"}, "in_rev-vdW-DF2": {"apart": {"MoNI3*": "Mo to 3 Mo; I to 2 Mo; I to 1 Mo; I to 4 Mo; N to 2 Mo", "MoI3*": "Mo to 4 Mo and 1 N; I to 4 Mo (×2); I to 1 Mo", "N*": "N to 4 Mo"}, "at_the_top": {"bonds_to_the_slab_Å": {"Mo1–N(s)": [2.0], "Mo1–Mo(s)": [2.4, 2.88, 3.05, 3.3], "I2–Mo(s)": [2.95, 2.99], "I3–Mo(s)": [2.85], "I4–Mo(s)": [2.9, 3.23], "N5–Mo(s)": [1.94, 2.01]}, "own_bonds_Å": {"Mo1–I2": 2.89, "Mo1–I3": 2.91, "Mo1–I4": 2.96}, "bader_charge_e": -1.64, "bader_charges_e": {"Mo1": 0.72, "I2": -0.39, "I3": -0.44, "I4": -0.41, "N5": -1.13}, "work_function_eV": {"clean": 4.15, "with_it": 4.29}, "d_band_centre_of_the_bonded_atoms_when_clean_eV": -0.31, "largest_move_of_a_slab_atom_Å": 0.34, "wavenumbers_cm-1": "181i 22 40 53 61 73 78 87 94 107 134 157 231 399 550"}}, "doubts": ["Some of these results are doubtful; see the notes after them."], "notes_on_the_results": {"doubts": ["MoNI3* had the program's warning on its electronic state: density in vacuum."]}, "run_times": ["a search for a fragment's poses with the learned potential PET-MAD (113 atoms): 807 s on 16 vCPUs (AMD EPYC).", "a search for a step's saddles with the learned potential PET-MAD, 2 runs (113 atoms): 1,702 to 2,785 s each on 16 vCPUs (AMD EPYC, Intel Xeon).", "rev-vdW-DF2 search for a saddle and its ends in our DFT code, with the learned potential PET-MAD choosing the steps, 4 runs (113 atoms): 1,738 to 11,672 s each on 16 vCPUs (AMD EPYC, Intel Xeon).", "rev-vdW-DF2 relaxation of a slab in our DFT code (108 atoms): 56 s on 16 vCPUs (AMD EPYC).", "rev-vdW-DF2 single point on a slab in our DFT code, with a search for lower electronic states, 3 runs (108 to 113 atoms): 31 to 1,487 s each on 16 vCPUs (AMD EPYC, Intel Xeon).", "r²SCAN+rVV10 single point on a slab in our DFT code, with a search for lower electronic states, 2 runs (108 to 113 atoms): 227 to 317 s each on 16 vCPUs (AMD EPYC).", "optB88-vdW single point on a slab in our DFT code, with a search for lower electronic states, 2 runs (108 to 113 atoms): 60 to 95 s each on 16 vCPUs (AMD EPYC, Intel Xeon).", "RPBE single point on a slab in our DFT code, with a search for lower electronic states, 2 runs (108 to 113 atoms): 122 to 139 s each on 16 vCPUs (Intel Xeon).", "searches for saddles and their ends with a learned potential, and not DFT (113 atoms): 32 s on one shared H100.", "rev-vdW-DF2 force constants of an adsorbate by finite differences in our DFT code (113 atoms): 633 s on 16 vCPUs (Intel Xeon)."]}